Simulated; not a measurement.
{"formula": "MoSeS", "space_group": "R3m", "property": "point defect", "of": {"defect": "F on Se's site"}, "method": {"name": "DD-RSH-CAM supercell at one k-point, with the atoms held where r²SCAN+rVV10 left them after a search in PBEsol, and corrected for its size", "program": "VASP 6.6.1, with our DFT code for the band gap and the permittivities, and pydefect 0.10.1 for the correction", "known_error": "Seventeen donors' levels were 0.19 eV from measured ones on average, but the six deeper than 0.1 eV were 0.4 off and the worst 1.7."}, "notes": ["Charges from +1 to −3 were calculated, in a supercell of 48 atoms whose images lie 9.8 Å apart. There, at one mean-value k-point, away from Γ, VASP relaxed 15 defect structures with PBEsol, and then, with r²SCAN+rVV10, the best at each charge that the defect held. A relaxation stops, often at its first step in the second functional, once it is predicted to gain under 4 meV more in the first or 8 meV in the second, and that gain is counted. One that runs out of steps may have up to 50 meV left. The size correction (after Kumagai and Oba) uses a static permittivity of 6.6 to 16.0 by axis.", "Only the nearest neighbours are listed, so longer bonds may be left out."], "caution": "Some of these results are doubtful; see the notes after them.", "values": {"host_band_gap_eV": 1.35, "stable_charges": [1, 0, -1], "transition_levels": [{"charges": "+1/0", "above_valence_band_eV": 0.55, "below_conduction_band_eV": 0.8}, {"charges": "0/-1", "above_valence_band_eV": 1.28, "below_conduction_band_eV": 0.07}]}, "structure": {"cell": {"a": 3.241, "c": 19.07}, "sites": [["Mo", "3a", 0, 0, 0], ["Se", "3a", 0, 0, 0.2447], ["S", "3a", 0, 0, 0.4131]], "relaxed_in": "r²SCAN+rVV10", "starting_structure": "a calculated one from the Open Quantum Materials Database"}, "ground_state": {"method": "r²SCAN+rVV10", "program": "our DFT code", "energy_above_hull_meV_per_atom": 7, "magnetic_order": "none"}, "notes_on_the_results": {"notes": ["VASP then ran DD-RSH-CAM on five of the defect's structures and on the perfect cell, with the atoms held. Those are the states that were stable in r²SCAN or might become so, and the hybrid hasn't tested any other charge. The valence-band top is the perfect cell's highest level, moved by r²SCAN's step from its k-point to the true top, and the gap of 1.3 eV is DD-RSH-CAM's by our DFT code. DD-RSH-CAM's share of exact exchange falls from 100% at short range to 8% at long range, which is the inverse of the crystal's electronic permittivity, and is half way between at 0.4 Å. Where a band edge is made of d levels whose shell isn't full, DD-RSH-CAM's gap can be far too wide: by 1 to 3 eV in the monoxides from MnO to NiO (Liu et al., 2020, J. Phys.: Condens. Matter 32, 015502). In our tests it is 0.7 eV too wide in TiO₂, whose shell is empty, and in LiCoO₂, whose cobalt has no moment, it is 6.5 eV where HSE06 gives 4.2.", "As the Fermi level rises through the gap, the defect's charge goes from +1 to 0, then −1. (+1/0) lies 0.55 eV above the valence-band top and 0.80 eV below the conduction-band bottom. (0/−1) lies 1.28 eV above the valence-band top and 0.07 eV below the conduction-band bottom.", "Counting from the valence-band top, the study from r²SCAN+rVV10's energies, in HSE06's gap of 1.4 eV, has (+1/0) at 0.66 eV; (0/−1) at 1.17 eV. That puts (+1/0) 0.72 eV and (0/−1) 0.21 eV below HSE06's conduction-band bottom.", "At a charge of +1, it has 3 Mo at 2.21 Å, where Se had 3 Mo at 2.52 Å, and lies 0.5 Å off the site. At a charge of 0, with one unpaired electron and 65% of the atoms' spin on one Mo, it has 3 Mo at 2.16 to 2.65 Å, where Se had 3 Mo at 2.52 Å, and lies 0.5 Å off the site. At a charge of −1, it has 2 Mo at 2.17 Å, where Se had 3 Mo at 2.52 Å (of which 1 Mo is now 2.91 Å away), and lies 0.5 Å off the site.", "The level (0/−1) lies so near the conduction-band bottom that the charge −1 may not be stable.", "The remaining notes are on the crystal's structure and ground state.", "At its size, the gap in r²SCAN+rVV10 is typically 20 to 40% too narrow, by our tests, and can be under half the real one."]}, "run_times": {"this_property": ["Our DFT code, r²SCAN DFPT permittivity and Born charges with their ground state (3 atoms, 338 k-points, further k-points of its own for the field's response): 16 s on 4 vCPUs (AMD EPYC).", "Our DFT code, RPA@r²SCAN dielectric matrix at one q-point with its ground state (3 atoms, 16 k-points, 519 empty bands, 150 eV screening cutoff): 6 s on 4 vCPUs (AMD EPYC).", "Our DFT code, DD-RSH-CAM single point (3 atoms, 432 k-points): 16 s on 16 vCPUs (AMD EPYC).", "Our DFT code, DD-RSH-CAM's screened stand-in single point with band energies (3 atoms, 432 k-points, bands at 3 k-points): 47 s on 16 vCPUs (AMD EPYC).", "Our DFT code, r²SCAN single point, 2 runs (3 atoms): 3 s (196 k-points) and 4 s (722 k-points) on 4 vCPUs (AMD EPYC).", "Our DFT code, r²SCAN single point with band energies, 3 runs (3 atoms): from 4 s (196 k-points, bands at 37 k-points) to 6 s (432 k-points, bands at 4 k-points) on 4 vCPUs (AMD EPYC), summing to 16 s.", "Our DFT code, HSE06 single point with band energies (3 atoms, 432 k-points, bands at 3 k-points): 39 s on 16 vCPUs (AMD EPYC).", "Our DFT code, r²SCAN DFPT Γ-point phonons, permittivity and Born charges with their ground state (3 atoms, 338 k-points, further k-points of its own for the field's response): 28 s on 4 vCPUs (AMD EPYC).", "pydefect, finite-size charge corrections, 22 runs: 2 to 3 s each on 4 vCPUs, summing to 53 s.", "Its runs, timed or not, include those on the perfect crystal, and the semilocal search for the defect's structures."]}}